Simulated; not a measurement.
{"subject": "A step of wet etching: the Si–O bond of Si(OH)₃–OSO₂OH, attacked in water by water, helped by H₃PO₄, with 3 further water molecules", "context": "The cluster is a free molecule that stands for one site of SiO₂ in sulfuric acid, with no lattice to hold it. The etchant is met in hot phosphoric acid. Clusters and etchants are crossed systematically, so this needn't be a workable etch, and one step's rate isn't a film's etch rate.", "cluster_smiles": "O=S(=O)(O)[O:2][Si:1](O)(O)O", "etchant_smiles": "[OH2:3].OP(O)(O)=O", "numbered_atoms": "1 is the centre, 2 leaves it, and 3 or an atom like it attacks. Protons on N, O, S and halogens are free to move, so the names are of the starting forms.", "total_charge": 0, "method": {"search": "A learned potential (OrbMol-v2), with a correction for the solvent that we fitted to DFT, searched at random for the complexes, intermediates and saddles, with protons passing directly or by way of the other molecules. It kept only paths on which the named etchant breaks the named bond, though a water may bind the centre too, and which leave the cluster's other bonds whole. So an attack by another of the molecules, on another bond or on a capping group may be faster. Most of that search ran on a quicker network that we taught to copy the potential, which then refined the lowest. All structures are closed shells, so no path by way of radicals, or of the solid's own electrons and holes, was searched.", "structures_and_vibrations": "B3LYP-D4 in PySCF, in a C-PCM continuum of water with SMD's radii (but at least 2 Å for metals), then converged the lowest candidates, followed each saddle downhill to both its ends by relaxations in short steps, and gave the vibrations, by differences of its forces. Its basis is def2-SVP on H to F, and def2-TZVP on heavier atoms without the main groups' f functions, with diffuse functions on N, chalcogens and halogens. Every structure, vibration and energy here is from DFT or beyond. ", "energies": "Final energies are single points by PySCF, in the def2-TZVPD basis with density fitting, in SMD's continuum of water at 25 °C, with SMD18's radii for Br and I and at least 2 Å for each metal. Elements past Kr have def2's scalar-relativistic core potentials, and there is no other relativity, no spin–orbit coupling and no counterpoise correction. The second continuum is C-PCM, with 1.2 times the van der Waals radii (1.32 Å for H, and at least 2.4 Å for metals) and no surface tensions. The values in a vacuum are on the same structures. There most ions with two or more negative charges don't bind their last electrons, which only the basis holds in. CCSD(T) is a composite estimate of its basis limit in a vacuum, with ωB97M-V's solvation energy added: Hartree–Fock in quadruple zeta, MP2's correlation extrapolated from triple and quadruple zeta (both by PySCF), and Psi4's DLPNO-CCSD(T) less its local MP2 in triple zeta, with its normal cut-offs, but for a tight one on pairs and looser ones on triples. The bases are jun-cc-pV(n+d)Z for H, B to F and Al to Cl, cc-pwCVnZ for the d block, and aug-cc-pwCVnZ less its highest diffuse shell for the heavier p block, with core potentials from Cu on. The d block's outer cores and the heavier p block's d shells are correlated, and other cores are frozen. On 14 small reactions of ours, the local approximation was 0.014 eV (0.6% of their mean size) from canonical CCSD(T) on average, and at most 0.04 eV (3%), and bound every complex a little too weakly.", "charges_and_bond_orders": "Charges, Wiberg's bond orders (both in intrinsic atomic orbitals) and frontier levels are ωB97M-V's in SMD. Atoms are numbered by their lines in that point's own structure, and angles are in degrees.", "free_energies": "A free energy adds to each method's energy the zero-point and thermal terms of a rigid rotor and harmonic oscillator, with Grimme's free-rotor entropy for soft modes, at 1 mol/L. Each state is the lowest arrangement that was found for it, with no symmetry number or entropy of conformers, so values are for one bond. Changes of conformer and of hydrogen bonds, the moves of protons away from an intermediate's centre or within the reactants' and products' complexes, and a metal's uptake of water are all taken to be fast.", "barriers_and_rates": "The barrier is the largest rise in free energy along the path, from the separate reactants, their complex, or any intermediate that is reached before that rise's top. B3LYP-D4, with estimated thermal terms, judges which minima off the path are so reached. But where such a minimum seemed deep enough to raise the barrier, and its way in lay within about 30 kJ/mol of that top, ωB97M-V at 25 °C settles it for all methods. Every method's barrier is along the path that is lowest by ωB97M-V, which needn't be its own lowest. Rates are Eyring's, with no tunnelling or recrossing. The continuum is that of pure water at 25 °C at every temperature, which is a rough stand-in for a hot or concentrated bath, and its own entropy is counted in the energy. Bringing molecules together costs a gas's entropy here, so a barrier from the separate reactants probably grows too fast with temperature, by roughly 15 kJ/mol in 100 K, and these rates give no reliable activation energy."}, "known_errors": "These calculations missed their check against measurements, in every method. On 31 measured rates of molecules in water, ωB97M-V's barriers are 13 kJ/mol (17%) off on average, which is over a hundredfold in rate. It orders 49 of 53 clearly different pairs of molecules' rates rightly, but its differences are about as far off as the measured ones are large. Against 19 etch rates of Si, Ge and their compounds, each taken as one site's barrier, it's 27 kJ/mol (30%) off, and orders only 16 of 21 clear pairs rightly, so it doesn't predict selectivities. Its 22 activation energies are 30 kJ/mol (51%) too low on average. No molecule tested an oxidation, fluoride's attack on Si, or any bond of Si or Ge but Si–O, and nothing tested HfO₂, ZrO₂, a low-k film or any III–V compound but AlN. For Si–O bonds, ωB97M-V's barriers are 13 kJ/mol (19%) too high on average for four methylsiloxanes with H₃O⁺ and OH⁻, but 30 (30%) too low against six etch rates of silica. Water's own path also runs in such a bath, so a barrier above water's doesn't mean that this etchant slows the step. In our own tests, three new searches in place of the one, with an earlier and less thorough way of following them up, moved 102 barriers by 4 kJ/mol (6%) on average, 13 of them by over 10, and by at most 26. Converging and vibrating the structures again in a triple-zeta basis on every atom moved 21 smaller cases' barriers by 1.2 kJ/mol (1.4%) on average, and by at most 4. The forces leave out the grid's response. Adding it, on a finer grid, moved 34 structures' free energies by 0.3 kJ/mol on average (0.4% of a typical barrier), and by at most 3.", "separate_reactants": {"about": "The zero of every level is the cluster alone at 1 mol/L, and the etchant together with its waters at 1 mol/L, each in the continuum.", "cluster": {"centre": "Si6", "centre's_charge": 1.98, "centre's_neighbours": [{"atoms": "Si6–O5", "group": "O(S), which leaves", "length_ang": 1.697, "bond_order": 0.59, "charge": -0.93, "hydrogen_bonds_accepted": 0}, {"atoms": "Si6–O7", "group": "OH", "length_ang": 1.628, "bond_order": 0.76, "charge": -0.89, "hydrogen_bonds_accepted": 1, "angle_from_the_leaving_atom": 99}, {"atoms": "Si6–O8", "group": "OH", "length_ang": 1.611, "bond_order": 0.8, "charge": -0.9, "hydrogen_bonds_accepted": 0, "angle_from_the_leaving_atom": 112}, {"atoms": "Si6–O9", "group": "OH", "length_ang": 1.609, "bond_order": 0.8, "charge": -0.9, "hydrogen_bonds_accepted": 0, "angle_from_the_leaving_atom": 107}], "highest_filled_eV": -11.837, "lowest_empty_eV": 0.48}, "etchant_with_its_waters": {"molecules": "H₃PO₄ + 4 H₂O", "highest_filled_eV": -11.133}}, "mechanism": "associative: the centre takes a new group, and the bond breaks afterwards", "lowest_path_found": [{"point": "the reactants' complex", "molecules": "SiH₃SO₇⁻ + H₃PO₄ + H₃O⁺ + 3 H₂O", "free_energy_at_25_C_kJ_per_mol": {"ωB97M-V": -28.1, "PBE0-D3(BJ)": -41.0, "r²SCAN-D4": -38.7, "LC-ωPBE-D3(BJ)": -32.1, "ωB97M-V in C-PCM": -19.9}, "energy_without_thermal_terms_by_ωB97M-V_kJ_per_mol": -101.1, "centre": "Si6", "centre's_charge": 1.94, "centre's_neighbours": [{"atoms": "Si6–O5", "group": "O(S), which leaves", "length_ang": 1.69, "bond_order": 0.61, "charge": -0.95, "hydrogen_bonds_accepted": 1}, {"atoms": "Si6–O7", "group": "OH", "length_ang": 1.622, "bond_order": 0.78, "charge": -0.91, "hydrogen_bonds_accepted": 0, "angle_from_the_leaving_atom": 111}, {"atoms": "Si6–O8", "group": "OH", "length_ang": 1.617, "bond_order": 0.8, "charge": -0.93, "hydrogen_bonds_accepted": 0, "angle_from_the_leaving_atom": 110}, {"atoms": "Si6–O9", "group": "OH", "length_ang": 1.619, "bond_order": 0.78, "charge": -0.93, "hydrogen_bonds_accepted": 0, "angle_from_the_leaving_atom": 104}]}, {"point": "saddle 1", "what": "Between the two ends of its descents, Si6–O10 forms.", "unstable_mode_per_cm": "151i", "that_mode_mostly_changes": ["Si6–O10"], "free_energy_at_25_C_kJ_per_mol": {"ωB97M-V": 11.0, "PBE0-D3(BJ)": 5.1, "r²SCAN-D4": 3.5, "LC-ωPBE-D3(BJ)": 10.8, "ωB97M-V in C-PCM": 24.1}, "energy_without_thermal_terms_by_ωB97M-V_kJ_per_mol": -68.2, "centre": "Si6", "centre's_charge": 1.91, "centre's_neighbours": [{"atoms": "Si6–O5", "group": "O(S), which leaves", "length_ang": 1.714, "bond_order": 0.6, "charge": -0.95, "hydrogen_bonds_accepted": 0}, {"atoms": "Si6–O7", "group": "OH", "length_ang": 1.634, "bond_order": 0.77, "charge": -0.9, "hydrogen_bonds_accepted": 0, "angle_from_the_leaving_atom": 102}, {"atoms": "Si6–O8", "group": "OH", "length_ang": 1.651, "bond_order": 0.71, "charge": -0.87, "hydrogen_bonds_accepted": 1, "angle_from_the_leaving_atom": 101}, {"atoms": "Si6–O9", "group": "OH", "length_ang": 1.638, "bond_order": 0.74, "charge": -0.87, "hydrogen_bonds_accepted": 1, "angle_from_the_leaving_atom": 96}, {"atoms": "Si6–O10", "group": "OH₂", "length_ang": 2.341, "bond_order": 0.19, "charge": -0.74, "hydrogen_bonds_accepted": 0, "angle_from_the_leaving_atom": 178}]}, {"point": "intermediate 1", "what": "an adduct", "molecules": "SiH₅SO₈⁻ + H₃PO₄ + H₃O⁺ + 2 H₂O", "free_energy_at_25_C_kJ_per_mol": {"ωB97M-V": -5.0, "PBE0-D3(BJ)": -13.3, "r²SCAN-D4": -15.0, "LC-ωPBE-D3(BJ)": -9.9, "ωB97M-V in C-PCM": 11.1}, "energy_without_thermal_terms_by_ωB97M-V_kJ_per_mol": -89.0, "centre": "Si6", "centre's_charge": 1.89, "centre's_neighbours": [{"atoms": "Si6–O5", "group": "O(S), which leaves", "length_ang": 1.816, "bond_order": 0.5, "charge": -0.96, "hydrogen_bonds_accepted": 0}, {"atoms": "Si6–O7", "group": "OH", "length_ang": 1.674, "bond_order": 0.67, "charge": -0.85, "hydrogen_bonds_accepted": 1, "angle_from_the_leaving_atom": 93}, {"atoms": "Si6–O8", "group": "OH", "length_ang": 1.652, "bond_order": 0.74, "charge": -0.91, "hydrogen_bonds_accepted": 0, "angle_from_the_leaving_atom": 90}, {"atoms": "Si6–O9", "group": "OH", "length_ang": 1.664, "bond_order": 0.7, "charge": -0.89, "hydrogen_bonds_accepted": 1, "angle_from_the_leaving_atom": 94}, {"atoms": "Si6–O10", "group": "OH₂", "length_ang": 1.849, "bond_order": 0.42, "charge": -0.7, "hydrogen_bonds_accepted": 0, "angle_from_the_leaving_atom": 175}]}, {"point": "saddle 2", "what": "Between the two ends of its descents, Si6–O5 breaks and H23 moves from O10 to O18.", "unstable_mode_per_cm": "442i", "that_mode_mostly_changes": ["O18–H23", "O10–H23"], "free_energy_at_25_C_kJ_per_mol": {"ωB97M-V": -1.7, "PBE0-D3(BJ)": -12.4, "r²SCAN-D4": -15.2, "LC-ωPBE-D3(BJ)": -8.6, "ωB97M-V in C-PCM": 4.3}, "energy_without_thermal_terms_by_ωB97M-V_kJ_per_mol": -65.9, "centre": "Si6", "centre's_charge": 1.89, "centre's_neighbours": [{"atoms": "Si6–O5", "group": "O(S), which leaves", "length_ang": 1.95, "bond_order": 0.4, "charge": -0.94, "hydrogen_bonds_accepted": 0}, {"atoms": "Si6–O7", "group": "OH", "length_ang": 1.667, "bond_order": 0.69, "charge": -0.87, "hydrogen_bonds_accepted": 1, "angle_from_the_leaving_atom": 91}, {"atoms": "Si6–O8", "group": "OH", "length_ang": 1.645, "bond_order": 0.75, "charge": -0.91, "hydrogen_bonds_accepted": 0, "angle_from_the_leaving_atom": 87}, {"atoms": "Si6–O9", "group": "OH", "length_ang": 1.662, "bond_order": 0.7, "charge": -0.87, "hydrogen_bonds_accepted": 1, "angle_from_the_leaving_atom": 89}, {"atoms": "Si6–O10", "group": "OH₂", "length_ang": 1.772, "bond_order": 0.5, "charge": -0.76, "hydrogen_bonds_accepted": 0, "angle_from_the_leaving_atom": 178}], "other_changing_bonds": [{"atoms": "O10–H23", "length_ang": 1.179, "bond_order": 0.44}, {"atoms": "O18–H23", "length_ang": 1.237, "bond_order": 0.39}]}, {"point": "the products' complex", "molecules": "HSO₄⁻ + SiH₄O₄ + H₃PO₄ + H₃O⁺ + 2 H₂O", "free_energy_at_25_C_kJ_per_mol": {"ωB97M-V": -33.0, "PBE0-D3(BJ)": -47.0, "r²SCAN-D4": -43.3, "LC-ωPBE-D3(BJ)": -37.4, "ωB97M-V in C-PCM": -23.2}, "energy_without_thermal_terms_by_ωB97M-V_kJ_per_mol": -104.4, "centre": "Si6", "centre's_charge": 1.95, "centre's_neighbours": [{"atoms": "Si6–O5", "group": "O(S), which leaves", "length_ang": 3.822, "bond_order": 0, "charge": -0.97, "hydrogen_bonds_accepted": 2}, {"atoms": "Si6–O7", "group": "OH", "length_ang": 1.628, "bond_order": 0.77, "charge": -0.93, "hydrogen_bonds_accepted": 0}, {"atoms": "Si6–O8", "group": "OH", "length_ang": 1.633, "bond_order": 0.76, "charge": -0.92, "hydrogen_bonds_accepted": 0}, {"atoms": "Si6–O9", "group": "OH", "length_ang": 1.626, "bond_order": 0.77, "charge": -0.93, "hydrogen_bonds_accepted": 0}, {"atoms": "Si6–O17", "group": "OH", "length_ang": 1.653, "bond_order": 0.69, "charge": -0.88, "hydrogen_bonds_accepted": 1}]}], "barrier": {"at_25_C_kJ_per_mol": {"ωB97M-V": 39.1, "PBE0-D3(BJ)": 46.1, "r²SCAN-D4": 42.3, "LC-ωPBE-D3(BJ)": 43.0, "ωB97M-V in C-PCM": 43.9}, "range_over_the_methods_kJ_per_mol": 7.0, "that_range_as_percent_of_ωB97M-V's_barrier": 18, "by_ωB97M-V_it_runs": "from the reactants' complex to saddle 1", "its_parts_by_ωB97M-V_kJ_per_mol": {"energy_in_a_vacuum": 38.6, "the_continuum": -5.7, "zero_point_energy": 3.5, "thermal_enthalpy": -3.1, "minus_T_times_entropy": 5.8}, "the_same_rise_by_the_structures'_B3LYP-D4_kJ_per_mol": 51.9}, "rates": [{"celsius": 25, "barrier_by_ωB97M-V_kJ_per_mol": 39.1, "log10_of_the_rate_per_second_with_1_mol_per_L_of_etchant": {"ωB97M-V": 5.9, "PBE0-D3(BJ)": 4.7, "r²SCAN-D4": 5.4, "LC-ωPBE-D3(BJ)": 5.3, "ωB97M-V in C-PCM": 5.1}, "log10_of_the_dilute_rate_constant_from_the_separate_reactants_by_ωB97M-V_L_per_mol_s": "so high that the reactants' meeting would limit it"}, {"celsius": 80, "barrier_by_ωB97M-V_kJ_per_mol": 39.8, "log10_of_the_rate_per_second_with_1_mol_per_L_of_etchant": {"ωB97M-V": 7.0, "PBE0-D3(BJ)": 5.9, "r²SCAN-D4": 6.5, "LC-ωPBE-D3(BJ)": 6.4, "ωB97M-V in C-PCM": 6.3}}, {"celsius": 160, "barrier_by_ωB97M-V_kJ_per_mol": 42.6, "log10_of_the_rate_per_second_with_1_mol_per_L_of_etchant": {"ωB97M-V": 7.8, "PBE0-D3(BJ)": 7.2, "r²SCAN-D4": 7.6, "LC-ωPBE-D3(BJ)": 7.6, "ωB97M-V in C-PCM": 6.2}}], "another_path": {"mechanism": "associative: the centre takes a new group, and the bond breaks afterwards", "points": ["the reactants' complex", {"point": "saddle 3", "what": "Between the two ends of its descents, Si6–O10 forms and H28 moves from O16 to O9.", "unstable_mode_per_cm": "151i", "that_mode_mostly_changes": ["Si6–O10"], "free_energy_at_25_C_kJ_per_mol": {"ωB97M-V": 12.1, "PBE0-D3(BJ)": 5.2, "r²SCAN-D4": 4.3, "LC-ωPBE-D3(BJ)": 9.5, "ωB97M-V in C-PCM": 12.0}, "energy_without_thermal_terms_by_ωB97M-V_kJ_per_mol": -48.7, "centre": "Si6", "centre's_charge": 1.93, "centre's_neighbours": [{"atoms": "Si6–O5", "group": "O(S), which leaves", "length_ang": 1.666, "bond_order": 0.65, "charge": -0.95, "hydrogen_bonds_accepted": 0}, {"atoms": "Si6–O7", "group": "OH", "length_ang": 1.622, "bond_order": 0.79, "charge": -0.9, "hydrogen_bonds_accepted": 0, "angle_from_the_leaving_atom": 111}, {"atoms": "Si6–O8", "group": "OH", "length_ang": 1.625, "bond_order": 0.78, "charge": -0.9, "hydrogen_bonds_accepted": 0, "angle_from_the_leaving_atom": 116}, {"atoms": "Si6–O9", "group": "OH₂", "length_ang": 1.701, "bond_order": 0.59, "charge": -0.76, "hydrogen_bonds_accepted": 0, "angle_from_the_leaving_atom": 103}, {"atoms": "Si6–O10", "group": "OH₂", "length_ang": 2.413, "bond_order": 0.17, "charge": -0.76, "hydrogen_bonds_accepted": 0, "angle_from_the_leaving_atom": 80}], "other_changing_bonds": [{"atoms": "O9–H28", "length_ang": 1.079, "bond_order": 0.55}, {"atoms": "O16–H28", "length_ang": 1.384, "bond_order": 0.27}]}, {"point": "intermediate 2", "what": "an adduct", "molecules": "SiH₆SO₈ + H₃PO₄ + 3 H₂O", "free_energy_at_25_C_kJ_per_mol": {"ωB97M-V": 7.8, "PBE0-D3(BJ)": 0.8, "r²SCAN-D4": 0.9, "LC-ωPBE-D3(BJ)": 3.3, "ωB97M-V in C-PCM": 7.9}, "energy_without_thermal_terms_by_ωB97M-V_kJ_per_mol": -68.6, "centre": "Si6", "centre's_charge": 1.9, "centre's_neighbours": [{"atoms": "Si6–O5", "group": "O(S), which leaves", "length_ang": 1.695, "bond_order": 0.61, "charge": -0.95, "hydrogen_bonds_accepted": 0}, {"atoms": "Si6–O7", "group": "OH", "length_ang": 1.641, "bond_order": 0.76, "charge": -0.9, "hydrogen_bonds_accepted": 0, "angle_from_the_leaving_atom": 111}, {"atoms": "Si6–O8", "group": "OH", "length_ang": 1.639, "bond_order": 0.77, "charge": -0.91, "hydrogen_bonds_accepted": 0, "angle_from_the_leaving_atom": 120}, {"atoms": "Si6–O9", "group": "OH₂", "length_ang": 1.813, "bond_order": 0.47, "charge": -0.72, "hydrogen_bonds_accepted": 0, "angle_from_the_leaving_atom": 92}, {"atoms": "Si6–O10", "group": "OH₂", "length_ang": 1.889, "bond_order": 0.41, "charge": -0.7, "hydrogen_bonds_accepted": 0, "angle_from_the_leaving_atom": 92}]}, {"point": "saddle 4", "what": "Between the two ends of its descents, H23 moves from O10 to O18.", "unstable_mode_per_cm": "628i", "that_mode_mostly_changes": ["O10–H23", "O18–H23"], "free_energy_at_25_C_kJ_per_mol": {"ωB97M-V": 11.6, "PBE0-D3(BJ)": 3.3, "r²SCAN-D4": -0.6, "LC-ωPBE-D3(BJ)": 4.8, "ωB97M-V in C-PCM": 17.0}, "energy_without_thermal_terms_by_ωB97M-V_kJ_per_mol": -59.7, "centre": "Si6", "centre's_charge": 1.9, "centre's_neighbours": [{"atoms": "Si6–O5", "group": "O(S), which leaves", "length_ang": 1.695, "bond_order": 0.61, "charge": -0.95, "hydrogen_bonds_accepted": 0}, {"atoms": "Si6–O7", "group": "OH", "length_ang": 1.669, "bond_order": 0.69, "charge": -0.85, "hydrogen_bonds_accepted": 1, "angle_from_the_leaving_atom": 122}, {"atoms": "Si6–O8", "group": "OH", "length_ang": 1.642, "bond_order": 0.76, "charge": -0.9, "hydrogen_bonds_accepted": 0, "angle_from_the_leaving_atom": 113}, {"atoms": "Si6–O9", "group": "OH₂", "length_ang": 1.828, "bond_order": 0.47, "charge": -0.72, "hydrogen_bonds_accepted": 0, "angle_from_the_leaving_atom": 91}, {"atoms": "Si6–O10", "group": "OH", "length_ang": 1.803, "bond_order": 0.49, "charge": -0.78, "hydrogen_bonds_accepted": 1, "angle_from_the_leaving_atom": 89}], "other_changing_bonds": [{"atoms": "O10–H23", "length_ang": 1.214, "bond_order": 0.42}, {"atoms": "O18–H23", "length_ang": 1.21, "bond_order": 0.42}]}, "intermediate 1", "saddle 2", "the products' complex"], "barrier_at_25_C_kJ_per_mol": {"ωB97M-V": 40.1, "PBE0-D3(BJ)": 46.2, "r²SCAN-D4": 43.0, "LC-ωPBE-D3(BJ)": 41.6, "ωB97M-V in C-PCM": 36.9}}, "net_reaction": {"about": "That bond's reaction with the neutral reagent, between separate molecules in the continuum with no explicit water, each at 1 mol/L but for water, which is pure. Against eight measured equilibria, ωB97M-V's net reactions are 28 kJ/mol (109%) too favourable for the four in which HF replaces a borate's OH, and 6 (47%) off on average for the rest.", "smiles": "O + O=S(=O)(O)O[Si](O)(O)O >> O=S(=O)(O)O + O[Si](O)(O)O", "free_energy_at_25_C_kJ_per_mol": {"ωB97M-V": -14.4, "PBE0-D3(BJ)": -14.3, "r²SCAN-D4": -15.1, "LC-ωPBE-D3(BJ)": -12.9, "CCSD(T)": -13.0, "ωB97M-V in C-PCM": -14.3}, "energy_without_thermal_terms_by_ωB97M-V_kJ_per_mol": 3.3}, "starts_in_the_search": 7398, "series": ["Si(OH)₃ bound to a glass's dopant through O, in which what changes is the group that leaves", "Si(OH)₃–OSO₂OH with each etchant"], "structures_ang": {"the separate cluster": ["O 1.312 2.510 -1.358", "S 0.370 1.463 -1.152", "O -0.122 0.714 -2.268", "O -0.828 2.095 -0.358", "O 0.981 0.462 -0.113", "Si 0.271 -0.920 0.569", "O -1.264 -0.393 0.701", "O 0.488 -2.220 -0.358", "O 1.059 -1.242 1.934", "H -1.404 1.381 0.020", "H -2.007 -0.964 0.951", "H 0.078 -2.279 -1.235", "H 1.067 -0.608 2.668"], "the reactants' complex": ["O -1.121 -2.498 -0.536", "S -1.531 -1.940 0.755", "O -1.848 -2.953 1.736", "O -2.526 -0.883 0.634", "O -0.241 -1.158 1.317", "Si 1.399 -1.558 1.393", "O 1.653 -2.741 2.472", "O 1.915 -1.999 -0.075", "O 2.098 -0.236 2.013", "O -0.890 1.088 3.017", "O -0.588 -1.292 -2.776", "P 0.327 -0.025 -2.830", "O -0.575 1.248 -2.749", "O 0.922 0.010 -4.288", "O 1.444 -0.053 -1.844", "O -2.132 1.460 -0.679", "O 1.842 1.735 0.127", "O -0.444 2.554 0.972", "H -1.133 2.204 0.315", "H 1.383 -3.652 2.278", "H 1.735 1.180 -0.690", "H 2.107 0.565 1.434", "H 1.759 -1.357 -0.817", "H -0.596 2.021 1.841", "H -0.784 -1.701 -1.874", "H -1.204 1.314 -1.956", "H -0.258 1.204 3.744", "H -2.984 1.896 -0.840", "H 2.527 2.394 -0.068", "H 0.279 0.084 -5.016", "H -0.678 0.217 2.627", "H 0.475 2.281 0.612", "H -2.333 0.589 -0.250"], "saddle 1": ["O -3.468 2.164 -2.244", "S -2.211 1.453 -2.118", "O -1.132 2.045 -2.912", "O -2.328 0.005 -2.329", "O -1.738 1.636 -0.618", "Si -1.728 0.633 0.772", "O -3.160 1.007 1.464", "O -1.607 -0.862 0.079", "O -0.365 1.269 1.422", "O -1.639 -0.706 2.690", "O 2.539 -3.291 -0.443", "P 1.715 -1.951 -0.338", "O 2.379 -0.908 0.507", "O 0.385 -2.509 0.253", "O 1.462 -1.480 -1.807", "O 1.827 1.551 0.038", "O 1.320 1.073 -2.431", "O 1.078 -0.400 2.937", "H 1.947 1.354 -3.116", "H 1.400 -0.495 -2.021", "H -1.841 -0.830 -0.883", "H 0.125 0.772 2.129", "H -0.713 -0.918 2.935", "H -2.072 -1.561 2.537", "H 3.469 -3.186 -0.709", "H -3.701 1.661 0.993", "H -0.405 -1.875 0.227", "H 2.145 0.604 0.257", "H 0.930 1.603 0.503", "H 1.640 1.509 -0.965", "H 0.426 1.427 -2.689", "H 1.645 -0.135 3.677", "H 1.675 -0.660 2.200"], "intermediate 1": ["O -1.317 -0.783 -2.622", "S -2.434 -1.494 -1.940", "O -1.945 -2.683 -1.236", "O -3.548 -1.741 -2.831", "O -2.947 -0.509 -0.851", "Si -2.037 0.264 0.517", "O -1.053 1.146 -0.511", "O -3.445 0.933 1.063", "O -1.401 -1.170 1.074", "O -1.241 1.081 1.973", "O 3.552 2.551 -0.263", "P 2.403 1.494 -0.462", "O 2.353 0.875 -1.818", "O 1.161 2.356 -0.090", "O 2.644 0.425 0.672", "O 1.226 -1.744 0.475", "O 1.135 -1.354 -2.101", "O 1.064 0.788 2.992", "H 1.152 -1.663 -1.137", "H 2.144 -0.455 0.577", "H -4.216 0.772 0.499", "H -1.650 -1.942 0.527", "H -0.289 0.910 2.333", "H -1.478 2.004 2.155", "H 4.451 2.227 -0.452", "H -1.070 0.846 -1.440", "H 0.261 1.891 -0.232", "H 0.326 -1.543 0.833", "H 1.530 -2.560 0.903", "H 0.158 -1.160 -2.326", "H 1.626 -0.452 -2.073", "H 1.745 0.724 2.291", "H 1.140 -0.035 3.500"], "saddle 2": ["O -0.481 -2.136 -2.540", "S -1.941 -1.625 -2.738", "O -2.652 -2.658 -3.438", "O -1.884 -0.316 -3.370", "O -2.506 -1.481 -1.343", "Si -2.026 -0.326 0.153", "O -1.558 0.883 -0.895", "O -3.582 -0.490 0.661", "O -0.877 -1.442 0.596", "O -1.643 0.727 1.526", "O 2.974 1.451 -2.407", "P 1.969 0.565 -1.569", "O 1.310 -0.383 -2.509", "O 0.949 1.564 -0.899", "O 2.821 -0.060 -0.440", "O 1.687 -1.149 1.479", "O 1.865 0.710 3.538", "O 0.358 2.059 1.767", "H 2.754 1.043 3.745", "H 2.320 -0.521 0.386", "H -4.146 -1.066 0.125", "H -0.816 -2.239 0.049", "H -0.660 1.368 1.643", "H -1.902 0.397 2.401", "H 3.527 2.067 -1.895", "H -1.747 0.745 -1.847", "H -0.032 1.316 -0.948", "H 0.729 -1.213 1.242", "H 1.740 -0.551 2.259", "H 1.449 0.531 4.397", "H 0.234 -1.381 -2.479", "H 0.825 1.989 0.905", "H 0.944 1.624 2.444"], "the products' complex": ["O -0.705 -4.404 0.360", "S -0.240 -3.050 0.554", "O 1.185 -2.958 0.857", "O -1.034 -2.529 1.823", "O -0.609 -2.134 -0.551", "Si 2.008 0.401 -1.705", "O 3.249 -0.087 -0.771", "O 2.596 1.062 -3.078", "O 1.049 -0.792 -2.253", "O 0.816 1.093 1.734", "O -1.546 0.050 1.709", "P -2.592 0.462 0.718", "O -3.994 0.193 1.382", "O -2.492 -0.337 -0.622", "O -2.601 1.969 0.339", "O 2.517 -0.814 1.791", "O 1.160 1.489 -0.795", "O -1.114 2.648 -1.674", "H -2.022 2.251 -0.447", "H 3.087 -0.343 0.168", "H 0.951 1.332 0.751", "H 0.491 -1.294 -1.616", "H 3.225 1.795 -3.010", "H -1.033 3.606 -1.815", "H -1.164 -1.528 1.824", "H -4.775 0.434 0.851", "H -0.117 0.697 1.783", "H 3.103 -1.008 2.540", "H 0.346 1.910 -1.175", "H -1.812 -1.081 -0.624", "H 1.482 0.332 1.900", "H -1.460 2.289 -2.508", "H 2.045 -1.653 1.560"], "saddle 3": ["O 1.602 1.624 0.508", "S 0.837 0.886 1.501", "O 0.926 1.452 2.835", "O 1.076 -0.558 1.464", "O -0.696 1.078 1.100", "Si -1.794 0.105 0.310", "O -3.009 0.980 -0.313", "O -1.995 -1.382 0.935", "O -1.005 -0.246 -1.156", "O -3.057 0.633 2.297", "O 2.568 -3.565 -2.085", "P 1.926 -2.209 -1.605", "O 0.433 -2.244 -1.556", "O 2.530 -1.232 -2.656", "O 2.560 -1.903 -0.205", "O -0.432 1.366 -2.924", "O 2.147 1.263 -2.143", "O -1.435 1.398 4.332", "H 2.010 1.383 -1.172", "H 1.990 -1.366 0.427", "H -1.656 -2.140 0.434", "H -0.400 -1.083 -1.307", "H -2.479 0.885 3.066", "H -3.563 -0.138 2.598", "H 2.269 -4.358 -1.606", "H -3.603 1.388 0.336", "H 2.404 -0.236 -2.462", "H -0.805 0.490 -1.919", "H -0.839 2.238 -2.799", "H 0.539 1.487 -2.759", "H 2.864 1.864 -2.399", "H -0.555 1.412 3.897", "H -1.360 0.727 5.028"], "intermediate 2": ["O 1.874 1.532 0.751", "S 0.908 0.845 1.598", "O 0.730 1.485 2.893", "O 1.160 -0.595 1.710", "O -0.472 0.993 0.844", "Si -1.746 -0.050 0.442", "O -3.086 0.807 0.035", "O -1.561 -1.672 0.580", "O -1.276 -0.071 -1.309", "O -2.337 -0.106 2.235", "O 2.218 -3.657 -2.075", "P 1.647 -2.295 -1.522", "O 0.156 -2.208 -1.556", "O 2.375 -1.294 -2.464", "O 2.230 -2.172 -0.073", "O -0.400 2.026 -2.448", "O 2.161 1.210 -1.928", "O -1.890 1.982 3.624", "H 2.114 1.327 -0.946", "H 1.777 -1.536 0.565", "H -1.019 -2.117 -0.104", "H -0.656 -0.818 -1.566", "H -2.231 0.726 2.836", "H -2.050 -0.884 2.743", "H 1.839 -4.460 -1.676", "H -3.695 1.040 0.751", "H 2.290 -0.296 -2.244", "H -0.972 0.793 -1.782", "H -0.616 2.067 -3.393", "H 0.569 1.838 -2.401", "H 2.932 1.718 -2.224", "H -0.912 1.961 3.529", "H -2.065 1.880 4.573"], "saddle 4": ["O 1.815 -0.105 -0.382", "S 1.699 -1.300 0.462", "O 2.069 -1.044 1.850", "O 2.348 -2.462 -0.123", "O 0.172 -1.666 0.519", "Si -1.366 -1.133 0.048", "O -1.743 0.488 -0.086", "O -2.415 -2.367 -0.224", "O -0.858 -1.068 -1.707", "O -1.854 -1.062 1.782", "O 2.037 2.317 0.520", "P 0.626 2.942 0.773", "O -0.278 2.601 -0.471", "O 0.972 4.474 0.633", "O -0.014 2.574 2.063", "O 0.006 1.071 -2.882", "O 0.771 -2.949 -2.438", "O -0.166 0.124 3.051", "H 1.429 -2.978 -1.711", "H -2.273 0.826 0.654", "H -2.497 -2.684 -1.135", "H -0.264 -1.825 -2.038", "H -1.036 -0.479 2.464", "H -2.059 -1.913 2.201", "H 2.008 1.360 0.196", "H -0.850 1.778 -0.351", "H 0.265 5.084 0.911", "H -0.522 -0.203 -2.134", "H 0.164 1.765 -2.213", "H 0.878 0.888 -3.267", "H 0.368 -3.831 -2.455", "H -0.127 1.063 2.696", "H 0.695 -0.287 2.797"]}, "run_times": ["search by a learned potential (OrbMol-v2) plus a model of solvation (33 atoms): 1,167 s on 32 vCPUs (AMD EPYC).", "convergence of saddles, with the descents to their ends, by B3LYP-D4 in C-PCM water, in PySCF, 6 runs (33 atoms): 737 to 6,328 s each on 16 vCPUs (AMD EPYC, Intel Xeon).", "relaxation of the lowest candidates by B3LYP-D4 in C-PCM water, in PySCF, 4 runs (33 atoms): 620 to 1,088 s each on 16 vCPUs (AMD EPYC, Intel Xeon).", "vibrations by B3LYP-D4 in C-PCM water, in PySCF, 8 runs (33 atoms): 1,295 to 2,060 s each on 32 vCPUs (AMD EPYC).", "search by a learned potential (OrbMol-v2) plus a model of solvation, 2 runs (13 to 20 atoms): 52 to 636 s each on 16 vCPUs (AMD EPYC, Intel Xeon).", "relaxation of the lowest candidates by B3LYP-D4 in C-PCM water, in PySCF, 4 runs (3 to 13 atoms): 17 to 208 s each on 4 vCPUs (AMD EPYC).", "vibrations by B3LYP-D4 in C-PCM water, in PySCF, 2 runs (13 to 20 atoms): 125 to 343 s each on 16 vCPUs (AMD EPYC).", "relaxation of the lowest candidates by B3LYP-D4 in C-PCM water, in PySCF (20 atoms): 182 s on 8 vCPUs (AMD EPYC).", "search by a learned potential (OrbMol-v2) plus a model of solvation, 3 runs (3 to 9 atoms): 10 to 208 s each on 4 vCPUs (AMD EPYC).", "vibrations by B3LYP-D4 in C-PCM water, in PySCF, 3 runs (3 to 9 atoms): 7 to 86 s each on 4 vCPUs (AMD EPYC).", "def2-TZVPD single points in PySCF, in four functionals in SMD water, and in ωB97M-V also in C-PCM and a vacuum, 8 runs (33 atoms): 1,275 to 2,139 s each on 8 vCPUs (AMD EPYC).", "def2-TZVPD single points in PySCF, in four functionals in SMD water, and in ωB97M-V also in C-PCM and a vacuum, 5 runs (3 to 20 atoms): 18 to 464 s each on 4 vCPUs (AMD EPYC, Intel Xeon)."]}